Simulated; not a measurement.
{"formula": "Li2PbUCl8", "space_group": "P-1", "property": "magnetic ordering temperature, exchange couplings and magnons", "method": {"name": "r²SCAN+U (U = 1 eV on uranium) fit to collinear orders' energies, with a classical Monte Carlo", "program": "The DFT code and UppASD 6.0.2", "known_error": "Our tests had too few crystals with such spins to give its error."}, "notes": ["These values belong to the calculated collinear order, which may well not be the real one, and another order would have others.", "The couplings are from the energies of collinear orders, with the relaxed crystal held. 14 runs were made, in cells of up to 24 atoms. The k-meshes have 16 to 20 points.", "The remaining notes are on the crystal's structure and ground state.", "The ground state's moments on uranium are the spins alone, without the orbital moments that spin–orbit coupling brings. The real moments on uranium, and their order, may be quite different, or they may vanish.", "In our tests on UO₂, CeO₂ and CeF₃, the gap in r²SCAN+U was about 1 to 3 eV too narrow (against the measured gaps in Chen and Kaltsoyannis, J. Phys. Chem. C 126, 11426, 2022; Lukens et al., Chemical Science, 2023; and Itoh et al., Journal of Luminescence, 2009).", "r²SCAN+U can choose the wrong magnetic order, or give one to a crystal that really has none."], "caution": "Some of these results are doubtful; see the notes after them.", "values": {"curie_temperature_K": null}, "structure": {"cell": {"a": 6.455, "b": 6.683, "c": 8.591, "alpha": 107.83, "beta": 90.32, "gamma": 100.57}, "sites": [["Li", "2i", 0.4556, 0.6387, 0.1717], ["Pb", "1a", 0, 0, 0], ["U", "1b", 0, 0, 0.5], ["Cl", "2i", 0.115, 0.7714, 0.6727], ["Cl", "2i", 0.1144, 0.753, 0.2106], ["Cl", "2i", 0.3712, 0.2475, 0.5605], ["Cl", "2i", 0.4063, 0.2667, 0.0528]], "relaxed_in": "r²SCAN+U (U = 1 eV on uranium)", "starting_structure": "a calculated one from the Alexandria database"}, "ground_state": {"method": "r²SCAN+U", "program": "dft", "energy_above_hull_meV_per_atom": 34, "magnetic_order": "ferromagnetic", "kind_of_order_is_decided_in_this_method": false}, "notes_on_the_results": {"notes": ["Because of the f moments of U, none of the figures below is given as a value.", "They are fitted to E = −Σ J e·e over pairs of unit vectors, so a positive J favours parallel spins. There are 5 couplings, out to 9.1 Å, which take in those of longer bonds. The fit misses the energies by 0.00 meV per spin, where those energies span 0.04 meV per spin. The spins are U 2.0 μB, by the orders' net moments. Spin–orbit coupling is left out, and the functional describes the f moments of U badly, so what follows may be far from the truth.", "No coupling reaches 0.01 meV, so its spins are as good as free, and there are no values.", "The remaining notes are on the crystal's structure and ground state.", "The magnetic order is undecided, since the lowest states are too close to rank with confidence."]}, "run_times": {"this_property": ["r²SCAN+U single point, 14 runs (24 atoms, spin-polarised): from 23 s (16 k-points) to 97 s (18 k-points) on 16 vCPUs, summing to 12 min."]}}